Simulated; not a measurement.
{"formula": "Ba4AlIr2O10", "space_group": "Cmc2_1", "property": "orbital make-up of the electronic states", "method": {"name": "r²SCAN, with Löwdin's projections of the states", "program": "our DFT code", "known_error": "In our tests on 61 crystals, our DFT code and VASP agreed within 0.05 eV on a centre and 1 point on a share nine times in ten, but another choice of orbitals often changes a share by 10 to 60% of itself, and typically moves a centre by 0.1 eV, or by 0.3 for an early metal's d and 0.7 for a metal's p."}, "notes": ["Our DFT code projects the states on free atoms' orbitals, made orthogonal by Löwdin's method, and our own script averages over energy, so counts and shares are approximate.", "A shell's centre is the mean energy of the middle 80% of its filled states, over all its element's atoms, and its marks are the means around their 10% and 90% points. Its count includes its share of the bonds, so a formally empty shell has one too.", "What a shell has below the lowest energy that is counted, as in the 2s bands of N, O and F, is left out, so its count can be short.", "Energies are from the valence-band top, and states are counted down to −12 eV, or −17 for Ba 5p. A shell may have gaps between its marks, so its centre is a mean and needn't be a level. Weight in a distant band can pull a mark far out, and the centre too.", "The shares of the highest filled and the lowest empty state are means over any states that are degenerate with them. Those within 0.3 eV can differ, since a flatter band nearby can outweigh that state.", "The rest of the states lies in shells that aren't named, such as most elements' outer s, or in no orbital, as between the atoms. Most metals' empty p shells aren't projected on, so their neighbours' counts and shares take in part of that weight.", "The empty d shell of Ba is projected on for the shares, and not for the counts.", "The d shell of Ba is wide enough to take in part of the neighbours' states, so its weight in the filled states can be too high.", "These states are calculated without spin–orbit coupling, which would split Ba 5p and Ir 5d, and could mix or swap the make-up of the band edges.", "The remaining notes are on the crystal's structure and ground state.", "The ground state's band edges weren't searched for again with spin–orbit coupling, so its gap with that may be too wide. The ground state's two gaps alone don't show whether spin–orbit coupling has inverted the bands.", "r²SCAN can choose the wrong magnetic order, or give one to a crystal that really has none."], "caution": "The crystal's structure or ground state is in some doubt; see the notes after the results.", "values": {"filled_shells": {"Ba 5p": {"electrons_per_atom": 5.9, "centre_eV": -11.77, "lower_mark_eV": -12.2, "upper_mark_eV": -10.3}, "Al 3p": {"electrons_per_atom": 0.7, "centre_eV": -4.46, "lower_mark_eV": -8.3, "upper_mark_eV": -1.6}, "Ir 5d": {"electrons_per_atom": 6.6, "centre_eV": -4.27, "lower_mark_eV": -7.2, "upper_mark_eV": -0.3}, "O 2p": {"electrons_per_atom": 5.1, "centre_eV": -3.39, "lower_mark_eV": -6.4, "upper_mark_eV": -1.2}}, "shares_within_0.3_eV_of_the_valence_band_top_percent": {"O 2p": 50, "Ir 5d": 44, "Ba 5d": 3, "the rest": 2}, "shares_within_0.3_eV_of_the_conduction_band_bottom_percent": {"Ir 5d": 48, "O 2p": 47, "Ba 5d": 3, "the rest": 2}, "shares_of_the_highest_filled_state_percent": {"O 2p": 56, "Ir 5d": 41, "Ba 5d": 1, "the rest": 2}, "shares_of_the_lowest_empty_state_percent": {"Ir 5d": 48, "O 2p": 47, "Ba 5d": 3, "the rest": 2}}, "structure": {"cell": {"a": 5.701, "b": 13.423, "c": 12.948}, "sites": [["Ba", "4a", 0, 0.0051, 0], ["Ba", "4a", 0, 0.2113, 0.2406], ["Ba", "4a", 0, 0.29, 0.522], ["Ba", "4a", 0, 0.4886, 0.7662], ["Al", "4a", 0, 0.3871, 0.0378], ["Ir", "4a", 0, 0.1313, 0.7335], ["Ir", "4a", 0, 0.246, 0.8858], ["O", "4a", 0, 0.0138, 0.2255], ["O", "4a", 0, 0.2081, 0.0322], ["O", "4a", 0, 0.2879, 0.733], ["O", "4a", 0, 0.4812, 0.5433], ["O", "8b", 0.2179, 0.3546, 0.9253], ["O", "8b", 0.2303, 0.1348, 0.8498], ["O", "8b", 0.2468, 0.3631, 0.1309]], "relaxed_in": "r²SCAN", "starting_structure": "a calculated one from the Materials Project"}, "ground_state": {"method": "r²SCAN", "program": "our DFT code", "energy_above_hull_meV_per_atom": 20, "magnetic_order": "antiferromagnetic"}, "notes_on_the_results": {"notes": ["The highest energy at which Ba 5p holds most of the states is −11.18 eV, and the next band begins 3.30 eV above that.", "The remaining notes are on the crystal's structure and ground state.", "In r²SCAN, a gap as narrow as this crystal's is often half the real one, or less."]}, "run_times": {"this_property": ["Our DFT code, r²SCAN single point with density of states, 2 runs (68 atoms, 36 k-points, 240-point k-mesh for the density of states, spin-polarised): 21 to 30 min each on 16 vCPUs (Intel Xeon).", "Of these, the runs added for the analysis of the shells (methods run: r²SCAN) used 5.5 vCPU-hours.", "Of these, the runs added for the analysis of the band edges (methods run: r²SCAN) used 7.9 vCPU-hours.", "A calculation may also rest on runs that weren't added for it."]}}